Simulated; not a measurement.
{"material": "amorphous SiO₂/largely crystalline HfO₂ with an oxide layer of 75% Ra and 25% Dy", "family": "dipole layers between amorphous silica and largely crystalline hafnia", "design": {"dopant": "Ra", "codopant": "Dy", "share": 25}, "added_cations_1e14_per_cm2": {"Dy": 1.81, "Ra": 5.44}, "method": "Learned potentials made this structure. NEP89 quenched the two films, and PET-MAD relaxed them, and then, with every mass set to 25 u, melted the middle of the stack at 5000 K, held it at 3200 K for 4.5 ps, cooled it to 1400 K in 9 ps and then to 100 K, and relaxed it. r²SCAN in our DFT code at 500 eV (PAW, Γ point, dipole correction) then relaxed it for up to 12 steps, towards 0.12 eV/Å. Atoms tagged 0 stayed where the potentials put them, and those tagged 2 moved as one body. The undoped stacks' and crystalline oxides' values were calculated beforehand in our DFT code, with the same PAW files. A threshold shift is the vacuum step of a blank, which is the same stack with a layer of HfO₂, less this stack's. The learned potential is poor for open 4f shells, so it melted Y in place of Dy, and only the DFT relaxation tells the two apart. There Dy is trivalent, with its 4f electrons held in the core, so their levels are left out of the gap.", "check_against_measurements": "This method missed its check: for six elements, differences between mean shifts were 0.32 V off, where 0.25 was allowed and predicting no change gives 0.44. That supports a large change's direction, and not its size. The other quantities are unchecked. Measured with Dy alone, in other stacks: about −0.25 V from a 1 nm cap, of which an unknown share reached the interface (Van Elshocht et al., Journal of Vacuum Science and Technology B 27, 209, 2009). No measured shift was compared for Ra.", "limits": "There is no silicon channel, gate metal or fixed charge, and the layer was put at the interface by hand. The potentials have no explicit long-range electrostatics. PET-MAD's energies favour large dipoles more than r²SCAN's do, so it probably exaggerates differences between layers. The slab's free faces can set its gap. The melt's height is fixed by an assumed volume for each oxide, which the added thickness mostly repeats.", "note": "This is one small glass. Its step scatters from glass to glass by 0.6 to 1.2 V, depending on the layer, so only the mean of many is a prediction. A state's shares are as our DFT code divides it among the atoms, and another division would give other shares.", "caution": "Some of these results are doubtful; see the notes after them.", "zero_of_the_shifts": "The blank only adds HfO₂ to HfO₂, which should shift nothing, yet its vacuum step lies 0.26 ± 0.05 V from that of the stack with no layer, for an unknown cause. So the zero of these shifts is unsure by about that much, and those from the blank were mostly more negative than the measured ones.", "threshold_shift_of_all_cells_V": {"mean": -1.025, "standard_error": 0.08, "cells": 124, "mean_from_the_stack_with_no_layer": -0.768}, "r2SCAN": {"vacuum_step_hafnia_less_silica_eV": 0.72, "slab_gap_eV": 3.282, "highest_filled_state_shares": {"O": 0.95, "Si": 0.0, "Hf": 0.04, "Ra": 0.01, "Dy": 0.0}, "lowest_empty_state_shares": {"O": 0.58, "Si": 0.12, "Hf": 0.03, "Ra": 0.25, "Dy": 0.01}, "threshold_shift_V": -2.269, "largest_force_left_eV_per_angstrom": 0.111, "dopants": {"Dy": {"effective_coordination_number": 4.42, "oxygen_bond_angstrom": 2.2, "share_of_its_oxygens_on_Si": 0.57, "share_of_its_oxygens_on_Hf": 0.14}, "Ra": {"effective_coordination_number": 5.67, "oxygen_bond_angstrom": 2.792, "share_of_its_oxygens_on_Si": 0.31, "share_of_its_oxygens_on_Hf": 0.65}}, "Si_O_Si_bridges": 44, "oxygens_on_one_Si": 8, "O_O_bonds": 0}, "structure_from_the_learned_potentials": {"cell_angstrom": [10.5, 10.5, 30.0], "elements": "O O Si O O O O O O O Si O O O Si Si O O Si Si O O Si Si O O Si O Si Si O Si Si Si Si Si O Si Si O Si O Si O O O O O Si O O O O O O Si O O O O O O O Si O O Si O O O O O Hf O O Hf O O O O O Hf Hf Hf O Hf O O O O Hf O O O Hf O O Hf Hf O O O O O O O Hf O O O Hf Hf Hf O O O O O O O O Hf O O O Hf Hf Hf O Hf O Hf O O Hf O O O O Hf Hf Hf O O Ra Ra O O O Ra O O O Ra O O Dy O Ra Ra Dy", "tags": "01011101001011010000100101111100011100000000010100001111011111011111100021121221221111222221221111221121121221112112212122112112122221121122122111111111111111111", "positions_angstrom": [[8.918, 8.432, 8.412], [10.297, 1.379, 14.097], [9.775, 1.052, 7.179], [7.832, 9.992, 10.212], [10.103, 8.387, 10.707], [5.674, 0.538, 11.2], [4.837, 8.443, 8.01], [10.287, 3.974, 13.87], [6.283, 1.078, 8.626], [0.777, 1.049, 6.591], [4.292, 10.056, 11.37], [5.702, 6.305, 5.582], [1.289, 10.16, 10.255], [4.732, 6.675, 9.952], [7.134, 6.383, 6.454], [0.571, 2.728, 14.661], [3.78, 4.45, 5.327], [2.109, 9.531, 5.467], [1.842, 8.138, 6.308], [5.511, 2.351, 7.981], [2.156, 2.585, 14.437], [2.535, 3.349, 7.281], [4.111, 5.93, 5.978], [7.473, 3.9, 10.223], [6.579, 3.515, 7.758], [3.321, 0.353, 12.361], [0.529, 1.077, 10.01], [2.074, 7.886, 11.756], [9.89, 0.515, 12.793], [8.674, 8.583, 9.988], [4.159, 5.885, 7.602], [8.142, 3.76, 7.48], [2.794, 3.078, 8.85], [0.146, 5.547, 13.663], [2.771, 6.631, 12.646], [8.119, 6.252, 12.048], [8.94, 2.442, 6.879], [2.239, 0.499, 6.165], [9.228, 8.556, 6.822], [8.087, 7.658, 6.052], [5.133, 6.892, 8.445], [8.111, 5.044, 6.455], [3.501, 2.99, 6.016], [4.367, 2.756, 9.049], [4.866, 2.257, 6.506], [1.579, 5.563, 12.903], [2.849, 6.98, 5.659], [5.833, 4.392, 10.362], [3.508, 9.333, 8.34], [3.264, 0.193, 7.446], [6.653, 6.576, 7.997], [2.259, 8.384, 7.877], [10.231, 1.37, 11.406], [0.265, 6.265, 15.084], [3.381, 7.17, 14.028], [0.943, 8.997, 11.345], [0.204, 7.961, 6.365], [3.019, 4.464, 9.826], [7.462, 2.296, 10.551], [3.898, 5.601, 11.97], [3.747, 9.803, 9.855], [9.588, 6.352, 12.721], [8.663, 4.085, 8.991], [6.866, 0.826, 10.13], [4.872, 8.735, 12.044], [8.089, 4.764, 11.427], [4.365, 5.187, 10.453], [1.676, 2.176, 9.583], [7.841, 7.461, 10.894], [9.102, 10.183, 6.57], [2.8, 1.732, 5.234], [9.939, 0.973, 8.799], [10.354, 8.026, 24.339], [10.37, 7.732, 18.964], [3.634, 10.458, 18.991], [6.854, 2.778, 24.342], [1.589, 5.182, 21.125], [1.607, 4.072, 24.714], [3.354, 1.303, 22.952], [5.148, 10.453, 21.122], [10.352, 9.278, 22.756], [3.354, 2.777, 24.34], [5.119, 1.323, 19.472], [10.366, 9.166, 20.582], [9.883, 10.376, 19.037], [8.658, 6.518, 19.411], [8.604, 1.633, 24.766], [3.354, 6.554, 22.954], [6.855, 6.553, 22.954], [8.602, 9.322, 24.714], [8.604, 5.441, 23.241], [8.561, 2.641, 21.103], [10.355, 6.556, 22.95], [1.603, 1.631, 24.764], [0.142, 7.336, 16.786], [6.208, 8.661, 14.854], [4.874, 7.993, 20.3], [10.345, 3.742, 20.611], [3.354, 8.027, 24.341], [5.104, 1.631, 24.765], [1.539, 10.423, 21.078], [1.804, 8.008, 20.514], [10.354, 1.304, 22.953], [7.019, 5.142, 19.04], [6.98, 7.718, 18.982], [5.105, 6.881, 24.766], [5.338, 6.371, 19.08], [6.853, 9.277, 22.757], [10.353, 4.028, 22.759], [8.536, 10.402, 21.168], [6.798, 9.024, 20.611], [8.471, 1.254, 19.653], [6.855, 8.026, 24.341], [1.889, 6.714, 17.455], [9.742, 2.624, 18.886], [5.1, 4.072, 24.714], [8.601, 4.073, 24.716], [0.194, 9.137, 16.157], [6.854, 1.304, 22.954], [5.092, 2.646, 20.979], [8.606, 6.881, 24.766], [5.104, 0.191, 23.241], [6.824, 10.443, 19.108], [3.393, 5.439, 19.221], [3.354, 4.027, 22.756], [3.377, 3.832, 20.569], [6.861, 3.849, 20.68], [1.603, 0.191, 23.239], [5.235, 5.206, 20.991], [5.104, 5.441, 23.242], [5.103, 9.321, 24.714], [8.603, 0.192, 23.241], [6.854, 4.026, 22.758], [4.974, 4.407, 14.805], [3.324, 9.362, 20.644], [1.602, 9.322, 24.712], [8.633, 7.955, 20.843], [8.601, 5.195, 21.058], [3.354, 9.276, 22.757], [10.354, 2.777, 24.342], [1.546, 6.375, 19.44], [1.603, 5.442, 23.242], [1.603, 6.881, 24.766], [1.624, 2.8, 20.35], [1.381, 1.261, 18.167], [4.194, 2.861, 12.904], [3.848, 2.747, 18.75], [10.375, 5.182, 19.117], [5.138, 6.36, 17.093], [2.456, 9.638, 14.661], [6.86, 2.452, 19.033], [6.995, 6.62, 13.13], [8.778, 6.616, 17.215], [7.802, 9.239, 16.741], [0.503, 9.752, 12.739], [0.269, 2.904, 16.225], [6.819, 8.905, 12.845], [8.435, 10.41, 12.973], [3.135, 4.398, 16.602], [8.425, 3.966, 16.852], [5.402, 6.506, 14.868]]}, "structure_after_r2SCAN": {"cell_angstrom": [10.5, 10.5, 30.0], "elements": "O O Si O O O O O O O Si O O O Si Si O O Si Si O O Si Si O O Si O Si Si O Si Si Si Si Si O Si Si O Si O Si O O O O O Si O O O O O O Si O O O O O O O Si O O Si O O O O O Hf O O Hf O O O O O Hf Hf Hf O Hf O O O O Hf O O O Hf O O Hf Hf O O O O O O O Hf O O O Hf Hf Hf O O O O O O O O Hf O O O Hf Hf Hf O Hf O Hf O O Hf O O O O Hf Hf Hf O O Ra Ra O O O Ra O O O Ra O O Dy O Ra Ra Dy", "tags": "01011101001011010000100101111100011100000000010100001111011111011111100021121221221111222221221111221121121221112112212122112112122221121122122111111111111111111", "positions_angstrom": [[8.918, 8.432, 8.412], [10.617, 1.348, 13.997], [9.775, 1.052, 7.179], [7.869, 10.023, 10.187], [10.142, 8.399, 10.651], [5.731, 0.591, 11.214], [4.837, 8.443, 8.01], [10.432, 3.923, 13.5], [6.283, 1.078, 8.626], [0.777, 1.049, 6.591], [4.352, 10.083, 11.353], [5.702, 6.305, 5.582], [1.33, 10.136, 10.16], [4.738, 6.641, 9.942], [7.134, 6.383, 6.454], [0.606, 2.818, 14.554], [3.78, 4.45, 5.327], [2.109, 9.531, 5.467], [1.842, 8.138, 6.308], [5.511, 2.351, 7.981], [2.23, 2.773, 14.583], [2.535, 3.349, 7.281], [4.111, 5.93, 5.978], [7.474, 3.92, 10.241], [6.579, 3.515, 7.758], [3.401, 0.363, 12.361], [0.568, 1.057, 9.979], [2.151, 7.865, 11.598], [10.026, 0.516, 12.762], [8.702, 8.61, 9.982], [4.159, 5.885, 7.602], [8.142, 3.76, 7.48], [2.794, 3.078, 8.85], [0.141, 5.529, 13.571], [2.854, 6.737, 12.626], [8.174, 6.331, 12.022], [8.94, 2.442, 6.879], [2.239, 0.499, 6.165], [9.228, 8.556, 6.822], [8.087, 7.658, 6.052], [5.133, 6.892, 8.445], [8.111, 5.044, 6.455], [3.501, 2.99, 6.016], [4.367, 2.756, 9.049], [4.866, 2.257, 6.506], [1.66, 5.761, 13.087], [2.849, 6.98, 5.659], [5.814, 4.349, 10.369], [3.508, 9.333, 8.34], [3.264, 0.193, 7.446], [6.653, 6.576, 7.997], [2.259, 8.384, 7.877], [10.314, 1.367, 11.365], [-0.094, 6.067, 15.062], [3.501, 7.364, 13.945], [1.007, 8.98, 11.275], [0.204, 7.961, 6.365], [3.01, 4.461, 9.814], [7.516, 2.316, 10.531], [3.897, 5.589, 11.978], [3.791, 9.868, 9.82], [9.705, 6.353, 12.526], [8.663, 4.085, 8.991], [6.9, 0.856, 10.13], [4.995, 8.73, 11.881], [8.021, 4.826, 11.44], [4.357, 5.165, 10.468], [1.674, 2.166, 9.523], [7.868, 7.477, 10.828], [9.102, 10.183, 6.57], [2.8, 1.732, 5.234], [9.939, 0.973, 8.799], [10.126, 8.621, 24.075], [10.112, 8.258, 18.634], [3.498, 10.98, 18.702], [6.626, 3.373, 24.077], [1.329, 5.811, 20.858], [1.379, 4.666, 24.449], [3.126, 1.898, 22.688], [4.923, 11.058, 20.869], [10.124, 9.872, 22.491], [3.126, 3.372, 24.075], [4.921, 1.9, 19.23], [10.142, 9.732, 20.271], [9.62, 10.912, 18.742], [8.403, 7.076, 19.133], [8.376, 2.227, 24.501], [3.126, 7.149, 22.689], [6.627, 7.148, 22.689], [8.374, 9.916, 24.449], [8.376, 6.036, 22.976], [8.322, 3.228, 20.871], [10.127, 7.15, 22.685], [1.375, 2.225, 24.499], [-0.17, 7.549, 16.479], [6.179, 9.023, 14.698], [4.645, 8.583, 20.094], [10.113, 4.335, 20.345], [3.126, 8.622, 24.076], [4.875, 2.226, 24.501], [1.314, 11.001, 20.794], [1.596, 8.622, 20.131], [10.125, 1.899, 22.689], [6.757, 5.706, 18.797], [6.736, 8.291, 18.768], [4.876, 7.476, 24.501], [5.102, 6.958, 18.888], [6.625, 9.871, 22.493], [10.125, 4.623, 22.495], [8.324, 10.99, 20.911], [6.583, 9.618, 20.349], [8.263, 1.844, 19.411], [6.627, 8.621, 24.076], [1.655, 7.193, 17.154], [9.554, 3.186, 18.687], [4.872, 4.666, 24.45], [8.372, 4.668, 24.451], [-0.096, 9.232, 15.649], [6.626, 1.899, 22.689], [4.881, 3.232, 20.736], [8.378, 7.475, 24.501], [4.876, 0.785, 22.976], [6.614, 11.02, 18.855], [3.16, 5.996, 18.984], [3.126, 4.622, 22.491], [3.152, 4.405, 20.319], [6.632, 4.425, 20.423], [1.374, 0.786, 22.974], [5.002, 5.793, 20.757], [4.876, 6.036, 22.977], [4.875, 9.916, 24.449], [8.374, 0.787, 22.976], [6.625, 4.621, 22.493], [5.314, 4.699, 14.897], [3.11, 9.952, 20.38], [1.374, 9.916, 24.447], [8.427, 8.542, 20.562], [8.379, 5.785, 20.792], [3.126, 9.87, 22.492], [10.126, 3.372, 24.077], [1.313, 6.94, 19.146], [1.375, 6.036, 22.977], [1.374, 7.476, 24.501], [1.404, 3.406, 20.181], [1.242, 1.843, 18.018], [4.413, 2.974, 13.184], [3.618, 3.303, 18.532], [10.138, 5.748, 18.811], [4.834, 6.976, 16.931], [2.42, 9.838, 14.718], [6.648, 3.028, 18.773], [7.178, 6.808, 13.179], [8.417, 7.103, 16.955], [7.759, 9.813, 16.599], [0.575, 9.713, 12.659], [-0.018, 3.086, 15.991], [6.907, 9.053, 12.769], [8.524, 10.552, 12.936], [2.987, 4.954, 16.388], [8.196, 4.416, 16.582], [5.483, 6.865, 14.874]]}, "notes_on_the_results": {"known_limit": "Where our DFT code holds a lanthanide's 4f shell in the core, it uses pslibrary's PAW files with an added f projector. That projector was set by agreement with VASP, so a repeat in VASP isn't wholly independent. "}, "run_times": ["melt and quench of 2 cells with the learned potential PET-MAD, 64 runs (161 atoms): 2,037 to 5,938 s each on 4 vCPUs (AMD EPYC, Intel Xeon).", "r²SCAN relaxation in our DFT code, 127 runs (161 atoms): 320 to 2,757 s each on 16 vCPUs (AMD EPYC, Intel Xeon).", "HSE06 single point in our DFT code, 4 runs (161 atoms): 553 to 1,303 s each on 16 vCPUs (AMD EPYC, Intel Xeon)."]}